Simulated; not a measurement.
{"formula": "VW5Al2", "space_group": "P-4m2", "property": "orbital make-up of the electronic states", "method": {"name": "r²SCAN, with Löwdin's projections of the states", "program": "our DFT code", "known_error": "In our tests on 61 crystals, our DFT code and VASP agreed within 0.05 eV on a centre and 1 point on a share nine times in ten, but another choice of orbitals often changes a share by 10 to 60% of itself, and typically moves a centre by 0.1 eV, or by 0.3 for an early metal's d and 0.7 for a metal's p."}, "notes": ["Our DFT code projects the states on free atoms' orbitals, made orthogonal by Löwdin's method, and our own script averages over energy, so counts and shares are approximate.", "A shell's centre is the mean energy of the middle 80% of its filled states, over all its element's atoms, and its marks are the means around their 10% and 90% points. Its count includes its share of the bonds, so a formally empty shell has one too.", "Energies are from the Fermi level, and states are counted down to −17 eV. A shell may have gaps between its marks, so its centre is a mean and needn't be a level. Weight in a distant band can pull a mark far out, and the centre too.", "Densities of states are of both spins, and are converged to about 5%, except beside narrow peaks and in dips. Those at the Fermi level are averaged over about 0.1 eV, so beside a steep edge they take in its tail.", "The rest of the states lies in shells that aren't named, such as most elements' outer s, or in no orbital, as between the atoms. Most metals' empty p shells aren't projected on, so their neighbours' counts and shares take in part of that weight.", "These states are calculated without spin–orbit coupling, which would split W 5d."], "structure": {"cell": {"a": 4.97, "c": 4.877}, "sites": [["V", "1a", 0, 0, 0], ["W", "1d", 0, 0, 0.5], ["W", "4k", 0.2495, 0.5, 0.2526], ["Al", "2g", 0, 0.5, 0.7568]], "relaxed_in": "r²SCAN", "starting_structure": "a calculated one from the Open Quantum Materials Database"}, "values": {"filled_shells": {"V 3d": {"electrons_per_atom": 3.9, "centre_eV": -1.85, "lower_mark_eV": -4.1, "upper_mark_eV": -0.6}, "W 5d": {"electrons_per_atom": 5.1, "centre_eV": -2.77, "lower_mark_eV": -5.3, "upper_mark_eV": -0.9}, "Al 3p": {"electrons_per_atom": 2.4, "centre_eV": -3.55, "lower_mark_eV": -6.4, "upper_mark_eV": -1.2}}, "states_at_the_fermi_level_per_eV_per_atom": 0.32, "mean_states_per_eV_per_atom_in_ranges_from_the_fermi_level": {"−1.5 to 0 eV": 0.82, "−0.3 to 0 eV": 0.24, "0 to 0.3 eV": 0.39, "0 to 1.5 eV": 0.48}, "shares_at_the_fermi_level_percent": {"W 5d": 63, "V 3d": 24, "Al 3p": 8, "the rest": 6}, "states_at_the_fermi_level_per_eV_per_atom_of_its_element": {"V 3d": 0.6, "W 5d": 0.32, "Al 3p": 0.099}}, "ground_state": {"method": "r²SCAN", "program": "our DFT code", "energy_above_hull_meV_per_atom": 0, "magnetic_order": "none"}, "notes_on_the_results": {"notes": ["Within 1.5 eV of the Fermi level the density of states, per eV and atom and averaged over about 0.1 eV, is highest (1.53) at −0.95 eV. It stays above half of that from −1.63 to −0.63 eV, which reaches beyond those 1.5 eV. Within 1.5 eV of the Fermi level it is lowest (0.21) at −0.30 eV."]}, "run_times": {"this_property": ["Our DFT code, r²SCAN single point with density of states (8 atoms, 7×7×7 k-mesh, 2,366-point k-mesh for the density of states): 61 s on 4 vCPUs (AMD EPYC)."]}}